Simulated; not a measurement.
{"material": "amorphous B₃₇Si₃₅Al₂₈ oxide", "family": "silicate glasses and oxynitrides", "design": {"base": "Al", "second": "B", "second_percent": 37, "third": "Si", "third_percent": 35, "fourth": null, "fourth_percent": 0, "nitrogen": 0}, "nominal_atomic_percent": {"Al": 10.47, "B": 13.83, "O": 62.62, "Si": 13.08}, "method": "One cell of this glass, which learned potentials quenched from the melt and DFT then relaxed. One cell's values scatter about the glass's. Springs kept the hot anions from pairing. So fast a quench leaves more disorder than a real glass has, and the composition may really crystallise or unmix. VASP then calculated the cells in r²SCAN+rVV10 at one k-point, without spin. A cell counts as relaxed if no force is over 0.15 eV/Å. A learned potential proposes how the ions follow a strain or a field, and directions in which it slides are pinned. That can leave one cell's modulus a fifth too high. The moduli are Voigt's averages, an upper bound. Neighbours are counted within 1.32 times the cation's usual distance to its three nearest anions, and their means are over the cations. The mean bond length averages each kind of bond's median. The formation energy is from the elements' crystals and molecules, whose runs had their own cutoff and k-meshes, with no correction. The electrons' responses are plain r²SCAN's. The spectrum is of independent electrons on a finer mesh, with the empty bands raised by HSE06's shift. Tauc's line is fitted where α is 30,000 to 200,000 per cm, and no gap is given where it ends well below the cells' lowest transitions. The index is at 633 nm, from ε∞ in a finite field, with that spectrum's dispersion.", "check_against_measurements": {"summary": "Against measurements on dense films and bulk glasses of oxides and oxynitrides, this method's mean error, and its root-mean-square error in a change, were: density 1% low and 5% (45 cases); Young's modulus 18% low and 21% (29 cases); index 1% high and 3% (34 cases); dielectric constant κ 3% low and 37% (76 cases); Tauc gap 13% low and 23% (31 cases, and 1 with no value). Over amorphous materials of all sorts, they were 1% high and 2% for 50 bond lengths, and 1% high and 13% for 53 coordination numbers. No formation energy or thermal conductivity was compared.", "properties": {"density": {"bar": "met", "least_change_taken_as_resolved": "12%"}, "Young's modulus": {"bar": "missed, with an error in a change of 21% (23% among films), against a bar of 11% and 64% for predicting no change", "least_change_taken_as_resolved": "26%"}, "refractive index": {"bar": "missed, with an error in a change of 4.1% among films, against a bar of 3.5% and 19% for predicting no change", "least_change_taken_as_resolved": "7%"}, "dielectric constant κ": {"bar": "missed, with an error in a change of 37% (45% among films), against a bar of 15% and 90% for predicting no change", "least_change_taken_as_resolved": "57%"}, "Tauc gap": {"bar": "missed, with an error in a change of 23%, against a bar of 9% and 39% for predicting no change", "least_change_taken_as_resolved": "26%"}, "mean bond length": {"bar": "missed, with an error in a change of 2.7% among films, against a bar of 2% and 22% for predicting no change", "least_change_taken_as_resolved": "4%"}, "mean coordination number": {"bar": "missed, with an error in a change of 13% (15% among films), against a bar of 10% and 69% for predicting no change", "least_change_taken_as_resolved": "17%"}}}, "atoms_in_the_cell": {"Al": 11, "B": 13, "O": 62, "Si": 13}, "density_g_per_cm3": 2.292, "youngs_modulus_gpa": 56.683, "mean_coordination": 3.649, "mean_bond_length_angstrom": 1.581, "formation_energy_ev_per_atom": -2.851, "bulk_modulus_gpa": 34.509, "shear_modulus_gpa": 23.112, "failures": [], "structure_from_the_learned_potential": {"cubic_cell_side_angstrom": 10.903, "positions_angstrom": {"Al": [[0.884, 8.852, 8.736], [2.659, 3.359, 6.196], [5.256, 10.894, 8.754], [9.835, 10.486, 6.574], [5.779, 5.748, 6.17], [5.404, 6.721, 3.058], [9.509, 3.48, 4.422], [4.902, 10.306, 3.389], [2.257, 0.333, 10.085], [7.181, 3.673, 9.735], [9.313, 1.865, 1.626]], "B": [[4.926, 2.9, 8.051], [9.947, 7.901, 10.287], [3.286, 0.524, 5.423], [7.747, 10.241, 8.164], [8.422, 6.377, 9.302], [1.146, 2.157, 1.033], [1.211, 4.678, 0.524], [8.875, 1.658, 8.427], [0.438, 9.435, 0.557], [3.38, 5.632, 4.545], [7.121, 0.004, 1.675], [4.916, 5.279, 8.812], [7.372, 3.22, 5.831]], "O": [[3.557, 8.124, 5.939], [4.142, 4.004, 1.272], [2.47, 1.739, 5.198], [0.053, 5.002, 10.746], [2.618, 9.366, 3.756], [9.367, 7.496, 5.939], [4.475, 6.569, 1.616], [10.819, 9.613, 7.594], [8.443, 5.061, 9.855], [4.842, 9.787, 7.534], [6.203, 10.212, 0.942], [0.116, 1.021, 6.316], [7.869, 2.344, 8.917], [8.08, 6.465, 8.018], [0.984, 9.632, 1.769], [4.42, 0.339, 4.758], [6.945, 6.069, 2.93], [10.187, 1.98, 8.585], [8.247, 0.529, 1.27], [9.098, 5.872, 1.439], [1.139, 9.849, 10.326], [0.015, 7.541, 9.443], [2.707, 10.577, 6.287], [10.15, 8.796, 0.418], [9.086, 3.257, 0.635], [2.53, 8.784, 8.279], [6.621, 0.284, 3.068], [0.063, 1.472, 1.48], [1.765, 0.987, 8.567], [2.158, 1.523, 0.394], [5.609, 3.964, 8.808], [8.62, 0.415, 7.702], [8.726, 3.144, 5.927], [2.232, 5.582, 0.482], [5.981, 2.813, 2.773], [6.734, 7.194, 5.966], [0.739, 0.215, 3.9], [9.247, 5.071, 3.872], [4.076, 3.304, 7.117], [3.962, 10.756, 2.012], [2.777, 6.708, 3.906], [6.891, 10.462, 9.131], [1.259, 3.526, 1.242], [9.228, 9.93, 5.04], [6.585, 3.891, 0.413], [0.273, 8.497, 4.141], [4.06, 10.707, 10.175], [7.993, 9.108, 7.451], [5.254, 1.697, 0.536], [0.2, 2.804, 4.32], [4.787, 5.81, 4.6], [4.44, 5.667, 10.016], [6.64, 4.263, 6.204], [4.917, 8.45, 3.644], [1.24, 3.179, 7.162], [8.862, 7.715, 3.364], [4.888, 5.951, 7.677], [8.669, 7.408, 10.136], [5.167, 1.659, 8.412], [8.562, 2.273, 3.267], [6.746, 2.107, 5.181], [2.717, 4.626, 5.055]], "Si": [[3.417, 9.285, 7.071], [5.485, 3.13, 1.256], [9.616, 8.41, 4.611], [3.846, 5.479, 0.633], [3.415, 8.123, 4.357], [6.978, 1.884, 3.623], [1.078, 9.641, 3.358], [4.797, 0.171, 0.709], [8.011, 7.587, 6.827], [0.672, 1.821, 7.768], [9.446, 4.769, 0.342], [0.826, 1.471, 4.865], [8.536, 6.163, 2.942]]}}, "structure_relaxed_by_dft": {"cubic_cell_side_angstrom": 10.914, "positions_angstrom": {"Al": [[0.883, 8.869, 8.746], [2.657, 3.365, 6.21], [5.26, 10.91, 8.759], [9.846, 10.496, 6.577], [5.785, 5.756, 6.165], [5.414, 6.734, 3.065], [9.516, 3.479, 4.435], [4.903, 10.309, 3.397], [2.267, 0.341, 10.092], [7.197, 3.666, 9.755], [9.326, 1.872, 1.639]], "B": [[4.931, 2.909, 8.069], [9.95, 7.922, 10.299], [3.293, 0.525, 5.431], [7.746, 10.252, 8.154], [8.429, 6.382, 9.313], [1.15, 2.165, 1.045], [1.214, 4.698, 0.531], [8.88, 1.654, 8.422], [0.441, 9.457, 0.557], [3.377, 5.632, 4.544], [7.135, 0.004, 1.671], [4.939, 5.289, 8.823], [7.365, 3.211, 5.836]], "O": [[3.564, 8.128, 5.938], [4.152, 4.018, 1.279], [2.472, 1.744, 5.225], [0.051, 5.032, 10.773], [2.629, 9.369, 3.752], [9.381, 7.509, 5.942], [4.49, 6.582, 1.619], [10.816, 9.63, 7.616], [8.447, 5.065, 9.871], [4.844, 9.797, 7.544], [6.218, 10.235, 0.923], [0.117, 1.016, 6.32], [7.88, 2.347, 8.92], [8.095, 6.475, 8.025], [0.988, 9.651, 1.772], [4.419, 0.35, 4.748], [6.954, 6.085, 2.951], [10.196, 1.965, 8.589], [8.266, 0.535, 1.286], [9.095, 5.87, 1.446], [1.149, 9.866, 10.334], [0.008, 7.559, 9.451], [2.714, 10.579, 6.29], [10.158, 8.823, 0.416], [9.107, 3.255, 0.632], [2.52, 8.777, 8.271], [6.625, 0.276, 3.069], [0.069, 1.484, 1.514], [1.766, 0.983, 8.572], [2.155, 1.528, 0.391], [5.633, 3.97, 8.823], [8.623, 0.417, 7.689], [8.724, 3.144, 5.938], [2.244, 5.594, 0.484], [5.987, 2.809, 2.784], [6.745, 7.197, 5.96], [0.759, 0.216, 3.913], [9.251, 5.07, 3.886], [4.049, 3.329, 7.169], [3.972, 10.742, 2.008], [2.773, 6.711, 3.904], [6.896, 10.478, 9.127], [1.261, 3.54, 1.241], [9.238, 9.943, 5.039], [6.601, 3.88, 0.423], [0.282, 8.514, 4.149], [4.063, 10.731, 10.178], [7.994, 9.116, 7.443], [5.244, 1.699, 0.55], [0.194, 2.806, 4.334], [4.789, 5.829, 4.602], [4.452, 5.668, 10.028], [6.618, 4.253, 6.187], [4.929, 8.456, 3.647], [1.229, 3.178, 7.165], [8.886, 7.718, 3.367], [4.918, 5.961, 7.685], [8.678, 7.409, 10.153], [5.18, 1.66, 8.409], [8.566, 2.281, 3.277], [6.748, 2.082, 5.192], [2.73, 4.613, 5.051]], "Si": [[3.42, 9.286, 7.074], [5.489, 3.132, 1.267], [9.635, 8.422, 4.612], [3.859, 5.494, 0.632], [3.419, 8.124, 4.354], [6.982, 1.871, 3.63], [1.089, 9.657, 3.358], [4.801, 0.165, 0.706], [8.019, 7.593, 6.828], [0.671, 1.814, 7.77], [9.452, 4.774, 0.344], [0.834, 1.475, 4.873], [8.546, 6.165, 2.952]]}}, "run_times": ["melt and quench on the learned potential PET-MAD-S 1.6 (with VASP's single points, to correct its pressure), 5 runs (99 atoms): 6,099 to 6,509 s each on 4 vCPUs (AMD EPYC).", "r²SCAN+rVV10 relaxation in VASP, 6 runs (99 atoms): 337 to 682 s each on 16 vCPUs (AMD EPYC).", "r²SCAN response to a field in VASP, 4 runs (99 atoms): 739 to 1,536 s each on 16 vCPUs (AMD EPYC, Intel Xeon).", "r²SCAN response to a field in VASP (again, by damped steps, as the Born charges had missed their sum rule), 2 runs (99 atoms): 1,937 to 1,941 s each on 16 vCPUs (AMD EPYC).", "r²SCAN+rVV10 force constants in VASP, 4 runs (99 atoms): 357 to 694 s each on 16 vCPUs (AMD EPYC).", "r²SCAN+rVV10 elastic constants in VASP, 6 runs (99 atoms): 830 to 1,402 s each on 16 vCPUs (AMD EPYC).", "HSE06 levels in VASP, 4 runs (99 atoms): 103 to 206 s each on 16 vCPUs (AMD EPYC).", "r²SCAN optical spectrum in VASP, 4 runs (99 atoms): 322 to 597 s each on 16 vCPUs (AMD EPYC, Intel Xeon).", "melt and quench on the learned potential PET-MAD-S 1.6 (99 atoms): 7,493 s on 4 vCPUs (AMD EPYC)."]}